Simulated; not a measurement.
{"formula": "Mg3IrH5", "space_group": "C2", "property": "relaxed structure and formation energy", "method": {"name": "r²SCAN", "program": "dft", "known_error": "On compounds other than oxides and halides in our tests, it missed measured formation enthalpies by 0.06 eV per atom and volumes by 1.6% on average. Its competing phases and elements may have used any of our builds. Put on one zero, their energies agreed within 0.13 meV per atom in nine of ten, but about one magnetic run in fifty ended in another state."}, "notes": ["A learned potential took the relaxation's first steps, and DFT finished it. No distortion of lower symmetry was looked for, except any that an order of spins or orbitals brings, so the crystal may be unstable against one.", "The values with spin–orbit coupling rest on a further run, with no atom moved. All the others leave it out.", "The hull is built from a list of measured and predicted phases of these elements, in the same method. Most of those were relaxed by a learned potential and then loosely by DFT, which in a few left the potential's cell as it was.", "In our tests the cohesive energies of 22 transition metals missed by 0.4 eV per atom on average, and a compound carries its elements' errors in proportion.", "The formation energy leaves out zero-point energy, which matters with so much hydrogen.", "A label such as Mg1 counts that element's sites, in the structure's order.", "The formation energy is relative to hcp Mg, fcc Ir and H₂ molecules.", "Our list of phases has no other structure of this formula, so none was compared."], "caution": "Some of these results are doubtful; see the notes after them.", "structure": {"cell": {"a": 8.374, "b": 4.827, "c": 5.434, "beta": 116.61}, "sites": [["Mg", "2a", 0, 0, 0], ["Mg", "4c", 0.1403, 0.5262, 0.3845], ["Ir", "2b", 0, 0.0449, 0.5], ["H", "2a", 0, 0.5819, 0], ["H", "4c", 0.1316, 0.279, 0.7232], ["H", "4c", 0.1356, 0.8082, 0.7123]], "relaxed_in": "r²SCAN", "before_relaxation": {"source": "a calculated one from the Alexandria database", "space_group": "C2", "cell": {"a": 8.381, "b": 4.829, "c": 5.469, "beta": 117.35}, "sites": [["Mg", "2a", 0, 0, 0], ["Mg", "4c", 0.1391, 0.5226, 0.3853], ["Ir", "2b", 0, 0.0394, 0.5], ["H", "2a", 0, 0.5754, 0], ["H", "4c", 0.135, 0.2753, 0.7274], ["H", "4c", 0.1384, 0.8009, 0.7171]]}}, "values": {"formation_energy_eV_per_atom": -0.371, "energy_above_hull_meV_per_atom": 16, "cohesive_energy_eV_per_atom": 3.03, "band_gap_eV": 0.12, "gap_is_direct": false, "least_direct_gap_eV": 1.5, "density_g_per_cm3": 4.57, "volume_Å3_per_atom": 10.91, "magnetic_order": "none", "formation_energy_with_spin_orbit_eV_per_atom": -0.368, "band_gap_with_spin_orbit_eV": 0.17, "least_direct_gap_with_spin_orbit_eV": 1.5, "dimensions_of_bonding": 3, "is_polar": true, "nearest_neighbours_Å": {"Ir–H": 1.66, "Mg–H": 1.9}, "neighbours": {"Mg1": "5 H (1 at 2.02, 2 at 2.49 and 2 at 2.60 Å)", "Mg2": "7 H (1 at 1.90 and 6 at 2.22 to 2.55 Å)", "Ir": "4 H at 1.66 Å [IrH₄ square, angles 86 to 94°]", "H1": "3 Mg (2 at 1.90 and 1 at 2.02 Å)", "H2": "1 Ir at 1.66 Å and 4 Mg at 2.22 to 2.60 Å", "H3": "1 Ir at 1.66 Å and 4 Mg at 2.26 to 2.53 Å"}, "shortest_distances_of_other_pairs_Å": {"Mg–Ir": 2.73, "Mg–Mg": 2.95}, "lowest_mixture_of_other_formulas": [{"formula": "Mg2IrH5", "space_group": "P4/nmm", "share_of_atoms": 0.758, "formation_energy_eV_per_atom": -0.431, "structure_is_by_analogy": true}, {"formula": "MgH2", "space_group": "P4_2/mnm", "share_of_atoms": 0.123, "formation_energy_eV_per_atom": -0.265, "structure_is_from": "the Materials Project"}, {"formula": "Mg44Ir7", "space_group": "F-43m", "share_of_atoms": 0.119, "formation_energy_eV_per_atom": -0.228, "structure_is_from": "the Materials Project"}], "energy_above_that_mixture_meV_per_atom": 16}, "notes_on_the_results": {"notes": ["With a gap as narrow as this crystal's, r²SCAN can put the wrong valley lowest, as it does in Ge.", "Through its 5 H, Mg1 shares edges with 4 Mg and 2 Ir, and corners with 6 Mg (Mg–H–Mg 78 to 159°). Through its 7 H, Mg2 shares a face with 1 Mg, edges with 4 Mg and 3 Ir, and corners with 8 Mg. Through its 4 H, Ir shares edges with 8 Mg.", "The relaxed crystal is itself among the listed phases, one from Alexandria.", "No moments survive from a start with parallel spins.", "The band gap is indirect, from Γ to the zone-boundary point k = (1, 0, −0.5). The least direct gap lies at a point near k = (0.16, 0.18, −0.1). Here k is in the reciprocal axes of the conventional cell.", "In r²SCAN, a gap as narrow as this crystal's is often half the real one, or less."]}, "run_times": {"relaxation_and_ground_state": ["The learned potential PET-MAD, first guess at the structure, which DFT may not use (9 atoms): 17 s on 4 vCPUs (AMD EPYC).", "r²SCAN single point, 5 runs (9 atoms): from 4 s (5×5×5 k-mesh, light settings) to 9 s (384 k-points) on 4 vCPUs (AMD EPYC), summing to 35 s.", "r²SCAN relaxation (9 atoms, 384 k-points, 7 steps): 16 s on 16 vCPUs (Intel Xeon).", "r²SCAN single point with band energies (9 atoms, 245 k-points, bands at 320 k-points): 6 s on 16 vCPUs (AMD EPYC).", "r²SCAN single point with band energies, 3 runs (9 atoms, 245 k-points): from 7 s (bands at 11 k-points) to 9 s (bands at 41 k-points) on 4 vCPUs (AMD EPYC), summing to 24 s.", "r²SCAN+SOC single point with band energies (9 atoms, 5×5×5 k-mesh, bands at 11 k-points): 6 s on 16 vCPUs (Intel Xeon).", "Together these used 13 vCPU-minutes."]}}